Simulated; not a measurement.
{"formula": "K2SrCdBiSb", "space_group": "Pmc2_1", "property": "Mössbauer parameters", "of": {"nucleus": "121Sb"}, "method": {"name": "r²SCAN+rVV10", "program": "dft", "known_error": "In our tests its isomer shifts missed 16 measured ones by 0.5 mm/s on average, and its quadrupole couplings missed 83 measured ones of various elements, three of them Sb's, by 10% in the median."}, "notes": ["The parameters are for atoms at rest. Velocities are for the γ ray of 37.13 keV. The coupling is eQVzz, for the ground level's tabulated quadrupole moment Q of −543 mb (Stone, IAEA, INDC(NDS)-0833, 2021).", "The isomer shift is against InSb, from the density at the nucleus by a straight line that is fitted to the measured shifts of 16 sites. In our tests that line put InSb itself at +0.47 mm/s, and not at zero. How well it ranks similar crystals hasn't been tested.", "Spin–orbit coupling is left out, which can move the gradients at and beside Bi and Sb. In our tests it moved some heavy elements' by next to nothing, and Bi's in Bi₂Se₃ by over half.", "Where the asymmetry is near 1, the signs and Vzz's axis say little.", "The remaining notes are on the crystal's structure and ground state.", "The ground state's two gaps alone don't show whether spin–orbit coupling has inverted the bands.", "Without spin–orbit coupling, the gap in r²SCAN+rVV10 of a compound of Pb, Bi or Po can be far wider than the real one, as it is in PbTe and Bi₂Te₃.", "With spin–orbit coupling a gap in r²SCAN+rVV10 is usually too narrow, unless the bands are inverted, so it needn't be nearer the real one than the gap without."], "values": {"sites": {"Sb": {"isomer_shift_mm_per_s": 0.97, "quadrupole_coupling_mm_per_s": -8.36, "Vzz_1e21_V_per_m2": 19.1, "asymmetry": 0.89, "Vzz_axis": "at 28° to its shortest bond (to Cd)"}}}, "structure": {"cell": {"a": 4.99, "b": 9.947, "c": 8.213}, "sites": [["K", "2a", 0, 0.1663, 0], ["K", "2b", 0.5, 0.0769, 0.3084], ["Sr", "2a", 0, 0.4554, 0.3415], ["Cd", "2b", 0.5, 0.327, 0.6892], ["Bi", "2a", 0, 0.1812, 0.5865], ["Sb", "2b", 0.5, 0.3918, 0.0564]], "relaxed_in": "r²SCAN+rVV10", "starting_structure": "a calculated one from the Open Quantum Materials Database"}, "ground_state": {"method": "r²SCAN+rVV10", "program": "dft", "energy_above_hull_meV_per_atom": 0, "magnetic_order": "none"}, "notes_on_the_results": {"notes": ["By Löwdin's projections, Sb's valence shell holds 1.61 s and 4.36 p electrons, of which the p orbital along the axis of Vzz holds 1.38 electrons, and the two across it 1.49 each on average. These counts move charge from anions to cations, so they compare only between sites with like neighbours, and to about 0.03 electron. In our tests an imbalance of under 0.2 electron followed the gradient poorly. In a few test crystals an s electron was worth about −19 mm/s of shift, and a p electron +1."]}, "run_times": {"this_property": ["r²SCAN+rVV10 single point with electric field gradients (12 atoms, 108 k-points): 84 s on 4 vCPUs (Intel Xeon).", "r²SCAN+rVV10 single point (12 atoms, 108 k-points): 1.7 min on 4 vCPUs (Intel Xeon).", "Together these used 12 vCPU-minutes."]}}